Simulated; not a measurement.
{"formula": "TaNbCrFe", "space_group": "P4mm", "property": "magnetic moments under pressure", "method": {"name": "r²SCAN, from cells of slightly less and more volume with the shape and atoms relaxed, at 0 K", "program": "dft", "known_error": "In our tests of r²SCAN on three strongly magnetic metals, the net moment's fall with pressure was within 12% of the measured one in two of them, but three times too small in YFe₂, and in 29 crystals whose d ln m/d ln V was 1 or more, another meta-GGA found no magnetic order in half, and typically differed by a factor of two in the rest."}, "notes": ["The values leave out spin–orbit coupling.", "The remaining notes are on the crystal's structure and ground state.", "r²SCAN puts the magnetic metals Cr, Fe and Co too low in energy beside many of their compounds, so one that has been made can seem unstable, most of all where that element is among its competing phases.", "r²SCAN can give a metal moments that are too large, or that the real one lacks, and can choose the wrong order."], "values": {"log_moment_slope_with_log_volume": 4.86, "hydrostatic_bulk_modulus_GPa": 194}, "structure": {"cell": {"a": 3.089, "c": 6.104}, "sites": [["Ta", "1a", 0, 0, 0], ["Nb", "1a", 0, 0, 0.4988], ["Cr", "1b", 0.5, 0.5, 0.2495], ["Fe", "1b", 0.5, 0.5, 0.7508]], "relaxed_in": "r²SCAN", "starting_structure": "a calculated one from the Alexandria database"}, "ground_state": {"method": "r²SCAN", "program": "dft", "energy_above_hull_meV_per_atom": 95, "magnetic_order": "ferromagnetic"}, "notes_on_the_results": {"notes": ["With 2% less and more volume (steps of 0.02 in ln V), and the shape and atoms relaxed, in the same magnetic order, the pressure changes by +4.05 and −3.71 GPa, which is a bulk modulus of 194 GPa. Each 1% of volume changes a by 0.33% and c by 0.33%.", "The integral of the spin density's size, which is 0.81 μB per atom, changes by −9.82% when squeezed and by +9.62% when stretched, so d ln m/d ln V is 4.86. The net moment changes by −0.090 and +0.075 μB per formula unit."]}, "run_times": {"this_property": ["r²SCAN relaxation in a fixed cell, 5 runs (4 atoms, 3,584 k-points, spin-polarised): from 11 s (1 step) to 24 s (3 steps) on 16 vCPUs (AMD EPYC), summing to 82 s."]}}